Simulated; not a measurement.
{"formula": "Ba3Bi2TeO9", "space_group": "P-3c1", "property": "Seebeck coefficient against doping and temperature", "of": {"carriers": "holes"}, "method": {"name": "Boltzmann equation at a constant relaxation time, on r²SCAN's bands with spin–orbit coupling", "program": "The DFT code and BoltzTraP2 26.3.1", "known_error": "In our only tests with gaps over 1 eV in r²SCAN, on three oxides and TiCoSb, whose gaps reach 2.2 eV, it fell short of all 14 measured coefficients, typically by a third. Our checks add no k-points between the lines that a note describes, so a value can occasionally be off by several times what they show, above all where many bands cross near an edge, as in a supercell."}, "notes": ["Each mass is that of one parabolic band with as many holes and the same conductivity or Seebeck coefficient.", "The values without an axis are for grains of all orientations side by side.", "While one sign of carrier conducts, the coefficient depends on how the relaxation time changes with energy, and not on its length. The second set of values has scattering in proportion to the density of states, which in doped crystals missed measurements by more, nearly always falling short, and sometimes had the wrong sign.", "The highest power factor is sought among the dopings of 10¹⁷ to 10²¹ per cm³ that give the coefficient the carriers' own sign, and leave the Fermi level within 0.5 eV of the gap.", "Doping only moves the Fermi level in the static crystal's bands, which is crude at 10²¹ per cm³. Phonon drag and polarons are left out, and whether the crystal can be so doped or so heated isn't calculated.", "The remaining notes are on the crystal's structure and ground state.", "With spin–orbit coupling a gap in r²SCAN is usually too narrow, so it needn't be nearer the real one than the gap without."], "structure": {"cell": {"a": 6.212, "c": 14.819}, "sites": [["Ba", "2a", 0, 0, 0.25], ["Ba", "4d", "1/3", "2/3", 0.081], ["Bi", "4d", "1/3", "2/3", 0.3324], ["Te", "2b", 0, 0, 0], ["O", "6f", 0.4459, 0, 0.25], ["O", "12g", 0.0759, 0.2857, 0.9248]], "relaxed_in": "r²SCAN", "starting_structure": "a measured one from the Crystallography Open Database"}, "values": {"net_doping_per_cm3": [1e+18, 1e+19, 1e+20, 1e+21], "seebeck_coefficient_microvolt_per_K": {"300 K": [652, 454, 255, 63], "600 K": [705, 506, 308, 111], "900 K": [734, 536, 337, 139]}, "seebeck_coefficient_with_scattering_by_density_of_states_microvolt_per_K": {"300 K": [641, 442, 244, 50], "600 K": [690, 491, 292, 93], "900 K": [720, 522, 323, 125]}, "seebeck_coefficient_by_axis_microvolt_per_K": {"a": {"300 K": [655, 457, 258, 71], "600 K": [713, 515, 316, 122], "900 K": [743, 545, 346, 148]}, "c": {"300 K": [648, 449, 250, 48], "600 K": [691, 492, 293, 90], "900 K": [717, 519, 320, 118]}}, "conductivity_over_relaxation_time_1e18_per_ohm_m_s": {"300 K": [0.022, 0.22, 2.2, 18], "600 K": [0.018, 0.18, 1.8, 15], "900 K": [0.014, 0.14, 1.4, 12]}, "conductivity_over_relaxation_time_by_axis_1e18_per_ohm_m_s": {"a": {"300 K": [0.02, 0.2, 2.0, 17], "600 K": [0.017, 0.17, 1.7, 15], "900 K": [0.014, 0.14, 1.4, 12]}, "c": {"300 K": [0.026, 0.26, 2.6, 20], "600 K": [0.02, 0.2, 1.9, 15], "900 K": [0.015, 0.15, 1.5, 12]}}, "undoped_seebeck_coefficient_microvolt_per_K": {"900 K": -434}, "undoped_seebeck_coefficient_with_scattering_by_density_of_states_microvolt_per_K": {"900 K": -935}, "undoped_seebeck_coefficient_by_axis_microvolt_per_K": {"a": {"900 K": -504}, "c": {"900 K": -241}}, "undoped_conductivity_over_relaxation_time_1e18_per_ohm_m_s": {"900 K": 0.00015}, "undoped_conductivity_over_relaxation_time_by_axis_1e18_per_ohm_m_s": {"a": {"900 K": 0.00017}, "c": {"900 K": 0.00012}}, "undoped_carriers_of_each_sign_per_cm3": {"900 K": 2900000000000000.0}, "fermi_level_below_the_valence_band_top_eV": {"300 K": [-0.14, -0.08, -0.02, 0.08], "600 K": [-0.33, -0.21, -0.09, 0.07], "900 K": [-0.53, -0.35, -0.17, 0.04]}, "conductivity_mass_in_electron_masses": {"300 K": [1.3, 1.3, 1.3, 1.6], "600 K": [1.6, 1.6, 1.6, 1.9], "900 K": [1.9, 2.0, 2.0, 2.3]}, "seebeck_mass_in_electron_masses": {"300 K": [3.4, 3.4, 3.3, 2.1], "600 K": [2.6, 2.6, 2.5, 2.1], "900 K": [2.2, 2.2, 2.1, 1.8]}, "highest_power_factor_over_relaxation_time_1e10_W_per_m_K2_s": {"300 K": 16, "600 K": 24, "900 K": 26}, "doping_at_that_power_factor_per_cm3": {"300 K": 2e+20, "600 K": 4e+20, "900 K": 5e+20}, "seebeck_coefficient_at_that_power_factor_microvolt_per_K": {"300 K": 180, "600 K": 185, "900 K": 192}, "gap_of_these_bands_eV": 1.77}, "ground_state": {"method": "r²SCAN", "program": "dft", "energy_above_hull_meV_per_atom": 0, "magnetic_order": "none"}, "notes_on_the_results": {"notes": ["The bands have a gap of 1.77 eV, against a gap of 2.61 eV without spin–orbit coupling.", "The sums count the calculated bands' states within 1.2 eV of the band edges, with BoltzTraP2's limit on the Fermi function's argument (fd._FD_XMAX) set to 60. For the second set, our script finds the mean squared velocity at each energy in bins of 0.005 meV, on up to eight randomly shifted k-meshes.", "BoltzTraP2 interpolated the bands from 520 k-points that symmetry leaves distinct, and misses further points near the edges by about 1 meV. The crystal's lattice planes lie up to 14.8 Å apart, so each k-point near a band edge was put on a line of 16 across the zone, at right angles to those planes. As a check, the sums were repeated with lines of half as many, and with a Fourier series that is smoother from one line to the next, each time with other random shifts. That changes the given tables of Seebeck coefficients and conductivities by 2% or less, with a coefficient's size taken as at least 86 μV/K and at most 500.", "The undoped values hang on the gap, and the coefficient above all on the assumption that electrons and holes have the same relaxation time. At 900 K they hold only for a perfect crystal, since a real one's defects can outnumber so few carriers. At 300 and 600 K so few carriers cross the gap that they aren't given.", "The remaining notes are on the crystal's structure and ground state.", "Without spin–orbit coupling, a wide gap in r²SCAN of an oxide of Bi is typically within about 10% of the measured edge of absorption."]}, "run_times": {"this_property": ["r²SCAN+SOC single point with band energies, 3 runs (30 atoms, 36 k-points): from 33 s (bands at 14 k-points) to 95 s (bands at 86 k-points) on 16 vCPUs (AMD EPYC), summing to 3.7 min.", "r²SCAN+SOC single point with band energies, 3 runs (30 atoms, 36 k-points): from 1.7 min to 6.0 min (both of those: bands at 125 k-points) on 16 vCPUs (Intel Xeon), summing to 10 min.", "BoltzTraP2, band interpolation and Boltzmann transport, 3 runs (30 atoms, 8 bands): from 8 s (264 irreducible k-points) to 14 s (520 irreducible k-points) on 4 vCPUs (AMD EPYC), summing to 35 s.", "Together these used 3.7 vCPU-hours."]}}